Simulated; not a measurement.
{"formula": "ZnNbF6", "space_group": "P312", "property": "electric field gradients and quadrupole couplings", "method": {"name": "r²SCAN", "program": "dft", "known_error": "In our tests on 74 crystals, none a known magnet or with a U, 83 quadrupole couplings lay typically 10% from the measured ones, but small ones can be far off, and in four salts with nearly degenerate d orbitals Fe's Mössbauer splittings were mostly 1.6 to 3 times too large."}, "notes": ["The gradients are for atoms at rest. Vzz is the tensor's principal value of largest size. A coupling is the size of eQVzz/h, for the isotope's tabulated quadrupole moment Q (Stone, IAEA, INDC(NDS)-0833, 2021).", "The remaining notes are on the crystal's structure and ground state.", "r²SCAN can choose the wrong magnetic order, or give one to a crystal that really has none."], "caution": "The crystal's structure or ground state is in some doubt; see the notes after the results.", "structure": {"cell": {"a": 4.984, "c": 4.822}, "sites": [["Zn", "1a", 0, 0, 0], ["Nb", "1d", "1/3", "2/3", 0.5], ["F", "6l", 0.027, 0.3389, 0.2513]], "relaxed_in": "r²SCAN", "starting_structure": "a calculated one from the Alexandria database"}, "values": {"sites": {"Zn": {"Vzz_1e21_V_per_m2": 2.55, "asymmetry": 0.66, "isotope": "67Zn", "quadrupole_coupling_size_MHz": 7.53, "highest_NQR_line_MHz": 2.11}, "Nb": {"Vzz_1e21_V_per_m2": 12.2, "asymmetry": 0.07, "Vzz_axis": "at 38° to its shortest bond (to F)", "isotope": "93Nb", "quadrupole_coupling_size_MHz": 94.2, "highest_NQR_line_MHz": 15.7}, "F": {"Vzz_1e21_V_per_m2": 8.73, "asymmetry": 0.33}}}, "ground_state": {"method": "r²SCAN", "program": "dft", "energy_above_hull_meV_per_atom": 29, "magnetic_order": "antiferromagnetic", "kind_of_order_is_decided_in_this_method": false}, "notes_on_the_results": {"notes": ["By Löwdin's projections, Nb's d orbitals hold 2.85 electrons, and dxy + dx²−y² − (dxz + dyz)/2 − dz² is +0.67, with z along the axis of Vzz. These counts move charge from anions to cations, so they compare only between sites with like neighbours, and to about 0.03 electron. A positive imbalance makes Vzz more positive, but uneven p orbitals, which aren't counted, often outweigh it.", "The gradients are those of the magnetic state, whose order, uneven filling of the orbitals or slight distortion can give a site a gradient or an asymmetry that the structure's symmetry forbids. Where it makes a site's atoms differ, the largest is given. Vzz runs from +7.67 to +8.73 at F. An NQR line leaves out the hyperfine field of that order, which would split it.", "The remaining notes are on the crystal's structure and ground state.", "The magnetic order is undecided, since the lowest states are too close to rank with confidence.", "The gap depends on the order: in r²SCAN and on the same k-points, another state, with a net moment of 1.0 μB per formula unit, has a gap that is 0.17 eV narrower.", "In its magnetic order, a distortion strains the crystal by up to 3.0% and shifts atoms by up to 0.07 Å, which is averaged out in the structure that is given.", "Without a U, the gap in r²SCAN of a compound with moments on an open d shell can be several times too narrow."]}, "run_times": {"this_property": ["r²SCAN single point with electric field gradients (32 atoms, 128 k-points, spin-polarised): 95 s on 16 vCPUs (Intel Xeon).", "r²SCAN single point (32 atoms, 128 k-points, spin-polarised): 98 s on 16 vCPUs (AMD EPYC).", "Together these used 51 vCPU-minutes."]}}